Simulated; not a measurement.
{"title": "C₂H₅* → H* + C₂H₄(g), at the two atoms of one dimer (Si–C₂H₅ and Si–H) on otherwise H-covered 3C-SiC(001)-2×1", "sort": "β-hydride elimination", "process": "epitaxy on 3C-SiC from the vapour, or its doping, pretreatment or contamination", "equation": "C₂H₅* → H* + C₂H₄(g)", "surface": "H-covered 3C-SiC(001)-2×1: rows of dimers, eight to a cell, on the face that ends in Si. Each dangling bond bears H, except at the reacting site. The site is the two atoms of one dimer (Si and Si), of which the first bears C₂H₅ and the second H. In the equation, * marks a group on the surface.", "series": [{"series": "β-hydride elimination, as the crystal changes (reaction: C₂H₅* → H* + C₂H₄(g); face: (001)-2×1; cover of the other sites: H; site: the two atoms of one dimer; other atom's group: H)", "what_changes": "the crystal", "here": "3C-SiC, at the two atoms of one dimer (Si–C₂H₅ and Si–H)"}], "method": {"slab": "The slab has 7 atomic layers, and was built at the bulk's r²SCAN+rVV10 lattice constants. Its lowest two layers are held, as is the underside's ending of H on dimers. The top's reconstruction and cover were chosen, and weren't tested against others. For this record DFT relaxed all but the 48 held atoms of the slab's 150 (Si₆₄C₅₀H₃₆), in a periodic cell of 12.31 by 12.31 Å at 90° (1.52 nm²) that is 25 Å high.", "dft": "Plane-wave PAW DFT in our DFT code, with a cutoff of 510 eV (around which the plane waves fade out), a 2×2 mesh of k-points shifted from Γ by 0.5 and 0.5 of a step, Gaussian smearing of 0.02 eV and a dipole correction. Each gas is one molecule in a box, at the same cutoff. Structures were converged on r²SCAN+rVV10's own forces, to 0.03 eV/Å unless a doubt says otherwise, by our optimiser, in which a learned potential only chooses the next point. Each energy is then a single point with a search for lower electronic states, magnetic ones included. The values in HSE06-D3(BJ), rev-vdW-DF2 and RPBE are such single points on r²SCAN+rVV10's structures, and not those methods' own minima or saddles. RPBE has no dispersion term, so can put a state that dispersion binds, as it does a large adsorbed molecule, far too high.", "search": "Paths were searched with the potential PET-MAD (PET-MAD-S 1.6, learned from r²SCAN without spin), with D3(BJ) added. From 1 choice of reacting atoms it relaxed 100 poses with the bonds half made, tried to climb from 7 of them to saddles, and drove the bonds from 10 other starts, and found 10 paths, repeats included. 4 of the lowest paths were then tried in DFT. The record gives one that runs downhill from the gas if there is one, and otherwise the lowest, preferring those without side reactions. Each saddle has a negative curvature in DFT, and was followed down on both sides. A lower path, or another reaction altogether, may exist.", "zero_point_terms": "They are harmonic, from the vibrations of 14 atoms at and around the reacting bonds, with all the others held. Each is for r²SCAN+rVV10's own states, and needn't suit a method whose value is between others.", "warnings": "The optimiser's points go through the program's interface for dynamics, which can warn of a trajectory's energy whenever the search jumps to an unrelated structure. A real change of electronic state at a given structure shows against its single point, and is then listed as a doubt."}, "known_errors": ["Too few measurements were found to check this sort of step. Against 2 barriers to ethylene's leaving from ethyl groups on Si(001), with and without Ge, with zero-point terms added and the lowest of our mechanisms for each, r²SCAN+rVV10 was off by 0.06 eV on average (3% of their mean size), and too high in 1. On the same structures the error was 0.17 eV (9%) in HSE06-D3(BJ), 0.16 eV (8%) in rev-vdW-DF2, 0.59 eV (31%) in RPBE. Both references rest on desorption peaks with an assumed prefactor, and are uncertain by about 15%.", "In 94 random steps of this kind, a second search with two to four times the tries found a path more than 0.1 eV lower, or one with no barrier, in 6, where barriers averaged 1.0 eV. Six slower ones hadn't ended, and neither search can find a mechanism that wasn't among its routes.", "On our structures, mostly of non-metals, VASP's single points repeated 133 of r²SCAN+rVV10's barriers to 0.008 eV on average (1% of their mean size), and 159 reaction energies to 0.012 eV (1%). A finer k-mesh moved such values by under 0.01 eV on average (under 1%), and by 0.17 eV at most.", "Energies are electronic ones, extrapolated to no smearing, with no zero-point, thermal or entropy terms and no spin–orbit coupling. They hold for this slab and coverage, and the slab's size wasn't varied for this case."], "doubts": ["Some of these results are doubtful; see the notes after them."], "reacting_bonds": {"site_and_mechanism": "the group's β H atom goes to the Si atom that bore the alkyl", "bonds_to_form": ["H147–Si11"], "bonds_to_break": ["C145–H147", "Si11–C144"], "bonds_free_to_break_or_stay": ["Si11–C145"]}, "outcome": "Two saddles were found on the path.", "values": [{"quantity": "barrier", "definition": "The energy of saddle 1 less that of the surface before the step. It's the path's largest rise from a minimum to a later saddle.", "eV": {"r²SCAN+rVV10": 3.61, "HSE06-D3(BJ)": 3.67, "rev-vdW-DF2": 3.46, "RPBE": 3.64}, "agreement": "The slab's 3 methods with dispersion span 0.21 eV, or 6% of r²SCAN+rVV10's value.", "zero_point_term_to_add_eV": {"r²SCAN+rVV10": -0.16}}, {"quantity": "reverse barrier", "definition": "The energy of saddle 1 less that of the path's end. It's the largest such rise on the way back from the path's end.", "eV": {"r²SCAN+rVV10": 0.76, "HSE06-D3(BJ)": 0.68, "rev-vdW-DF2": 0.89, "RPBE": 1.2}, "agreement": "The slab's 3 methods with dispersion span 0.21 eV, or 28% of r²SCAN+rVV10's value.", "zero_point_term_to_add_eV": {"r²SCAN+rVV10": 0.01}}, {"quantity": "reaction energy", "definition": "The energy of the products apart less that of the surface before the step. It's negative where the step releases energy. The surface after was relaxed from this path's end, and may not be in its lowest form.", "eV": {"r²SCAN+rVV10": 3.06, "HSE06-D3(BJ)": 3.25, "rev-vdW-DF2": 2.76, "RPBE": 2.33}, "agreement": "The slab's 3 methods with dispersion agree on the sign, and span 0.49 eV, or 16% of r²SCAN+rVV10's value. RPBE, without dispersion, has the same sign as r²SCAN+rVV10.", "zero_point_term_to_add_eV": {"r²SCAN+rVV10": -0.21}}, {"quantity": "reaction energy to the lowest product found", "definition": "The same equation's energy, to the lowest product of a separate search over sites and conformers, which a learned potential proposed and DFT relaxed. No path to that product was calculated. This case's series take this value. Its route or site, before it relaxed: the group's β H atom goes to the Si atom that bore the alkyl. In it Si11 is bonded to H147, C23, C27 and Si12; H147 is bonded to Si11.", "eV": {"r²SCAN+rVV10": 1.53, "HSE06-D3(BJ)": 1.65, "rev-vdW-DF2": 1.38, "RPBE": 0.86}, "agreement": "The slab's 3 methods with dispersion agree on the sign, and span 0.27 eV, or 18% of r²SCAN+rVV10's value. RPBE, without dispersion, has the same sign as r²SCAN+rVV10."}, {"quantity": "reaction energy before anything leaves", "definition": "The energy of the path's end less that of the surface before the step.", "eV": {"r²SCAN+rVV10": 2.85, "HSE06-D3(BJ)": 2.99, "rev-vdW-DF2": 2.57, "RPBE": 2.44}, "agreement": "The slab's 3 methods with dispersion agree on the sign, and span 0.42 eV, or 15% of r²SCAN+rVV10's value. RPBE, without dispersion, has the same sign as r²SCAN+rVV10.", "zero_point_term_to_add_eV": {"r²SCAN+rVV10": -0.17}}, {"quantity": "desorption energy of what leaves", "definition": "The energy of the products apart less that of the path's end. It includes the surface's relaxation afterwards, and no barrier to it was searched for.", "eV": {"r²SCAN+rVV10": 0.21, "HSE06-D3(BJ)": 0.26, "rev-vdW-DF2": 0.19, "RPBE": -0.12}, "agreement": "The slab's 3 methods with dispersion agree on the sign, and span 0.07 eV, or 33% of r²SCAN+rVV10's value. RPBE, without dispersion, has the opposite sign to r²SCAN+rVV10.", "zero_point_term_to_add_eV": {"r²SCAN+rVV10": -0.04}}], "rate_constants": {"about": "log₁₀ of rates in s⁻¹ over one saddle at one site, by harmonic transition-state theory. Each takes its method's energies, and r²SCAN+rVV10's quantum vibrations of the atoms that the zero-point terms cover, with those under 50 cm⁻¹ raised to that. The spread is that of the methods with dispersion. It isn't the whole error, since tunnelling, other paths, anharmonic motion and the other atoms' entropy are left out. None is given where a barrier is too low for the theory, or from a molecule that the method binds by under 3kT. They haven't been checked against measurements, and aren't rates of growth or etching.", "tables": [{"of": "From the surface before the step over saddle 1.", "rates": [{"celsius": 1100, "log10_per_second": {"r²SCAN+rVV10": 0.2, "HSE06-D3(BJ)": 0.0, "rev-vdW-DF2": 0.7, "RPBE": 0.1}, "spread_in_decades": 0.7}, {"celsius": 1350, "log10_per_second": {"r²SCAN+rVV10": 2.2, "HSE06-D3(BJ)": 2.0, "rev-vdW-DF2": 2.7, "RPBE": 2.1}, "spread_in_decades": 0.7}, {"celsius": 1600, "log10_per_second": {"r²SCAN+rVV10": 3.7, "HSE06-D3(BJ)": 3.5, "rev-vdW-DF2": 4.1, "RPBE": 3.6}, "spread_in_decades": 0.6}]}]}, "notes": ["HSE06-D3(BJ)'s values are less sure, since the program warned of the path's end and the surface after the step (dispersion reference change)."], "states": {"about": "All of these are r²SCAN+rVV10's, unless a key names another method. An atom's number is its place in the cell, and a bonded neighbour is any atom within about 1.3 times the sum of the covalent radii, which at a saddle can be a mere contact. Energies count from the surface before the step, with any arriving gas far away. An imaginary wavenumber is from DFT's curvature along a direction that the optimiser's model gave, so its size is a lower limit. Stiff vibrations are the harmonic ones above 1300 cm⁻¹, of the atoms around the reacting bonds alone. Bader's charges are left out where their basins were doubtful, and on a slab with covalent bonds between like atoms, where their signs can mislead. Löwdin's are on another scale, and are too positive by the electrons that their orbitals miss, as their mean shows. A slab's gap and edges are those of the whole thin slab at its k-points, surface states and underside included, so they aren't the material's own. Those points omit Γ, so they can overstate even the slab's gap, and serve only to compare states. Where a molecule has no bound empty level, its LUMO is a state of its box. The dipole is the whole cell's, and is positive where its positive end is on top.", "in_order": [{"state": "the surface before the step", "is": "a minimum", "energy_eV": 0.0, "lengths_Å": {"H147–Si11": 3.08, "C145–H147": 1.09, "Si11–C144": 1.9, "Si11–C145": 2.88}, "bonded_neighbours_Å": {"Si11": "C144 1.90, C23 1.90, C27 1.90, Si12 2.38", "C144": "H149 1.09, H150 1.09, C145 1.53, Si11 1.90", "C145": "H146 1.09, H148 1.09, H147 1.09, C144 1.53", "H147": "C145 1.09"}, "loewdin_charges_e": {"Si11": 0.8, "C144": -0.53, "C145": -0.43, "H147": 0.18, "mean of all atoms": 0.04}, "gap_eV": {"r²SCAN+rVV10": 2.49, "HSE06-D3(BJ)": 3.04}, "band_edges_from_the_vacuum_eV": {"r²SCAN+rVV10": {"highest_filled": -5.37, "lowest_empty": -2.88}, "HSE06-D3(BJ)": {"highest_filled": -5.7, "lowest_empty": -2.66}}, "dipole_e_Å": 0.24}, {"state": "the path's start", "is": "a minimum", "energy_eV": 0.0, "lengths_Å": {"H147–Si11": 3.09, "C145–H147": 1.09, "Si11–C144": 1.9, "Si11–C145": 2.88}}, {"state": "saddle 1", "is": "a saddle", "energy_eV": 3.61, "lengths_Å": {"H147–Si11": 1.65, "C145–H147": 1.83, "Si11–C144": 1.88, "Si11–C145": 2.55}, "angles_deg": {"C145–H147–Si11": 94, "C144–Si11–H147": 78, "C145–Si11–H147": 46}, "imaginary_wavenumber_per_cm": 875, "stiff_vibrations_per_cm": [1430, 1452, 2062, 2254, 2997, 3033, 3081, 3108], "bonded_neighbours_Å": {"Si11": "H147 1.65, C23 1.86, C27 1.88, C144 1.88, Si12 2.78", "C144": "H150 1.09, H149 1.10, C145 1.52, Si11 1.88", "C145": "H146 1.09, H148 1.09, C144 1.52", "H147": "Si12 1.58, Si11 1.65"}, "loewdin_charges_e": {"Si11": 1.05, "C144": -0.51, "C145": -0.62, "H147": -0.01, "mean of all atoms": 0.04}, "gap_eV": {"r²SCAN+rVV10": 1.1, "HSE06-D3(BJ)": 1.58}, "dipole_e_Å": 0.01, "other_bonds_since_the_reactants": "Si12–H147 formed"}, {"state": "intermediate 1", "is": "a minimum", "energy_eV": 2.89, "lengths_Å": {"H147–Si11": 1.64, "C145–H147": 2.45, "Si11–C144": 1.87, "Si11–C145": 2.58}, "other_bonds_since_the_reactants": "Si7–C145 and Si12–H147 formed, and Si11–Si12 parted"}, {"state": "saddle 2", "is": "a saddle", "energy_eV": 3.42, "lengths_Å": {"H147–Si11": 1.65, "C145–H147": 2.49, "Si11–C144": 2.16, "Si11–C145": 2.88}, "angles_deg": {"C145–H147–Si11": 86, "C144–Si11–H147": 77, "C145–Si11–H147": 60}, "imaginary_wavenumber_per_cm": 209, "stiff_vibrations_per_cm": [1441, 1490, 1858, 2261, 3071, 3137, 3150, 3253], "bonded_neighbours_Å": {"Si11": "H147 1.65, C23 1.89, C27 1.92, C144 2.16", "C144": "H149 1.09, H150 1.09, C145 1.41, Si11 2.16", "C145": "H146 1.08, H148 1.08, C144 1.41", "H147": "Si12 1.58, Si11 1.65"}, "loewdin_charges_e": {"Si11": 0.78, "C144": -0.38, "C145": -0.48, "H147": -0.12, "mean of all atoms": 0.04}, "gap_eV": {"r²SCAN+rVV10": 1.1, "HSE06-D3(BJ)": 1.51}, "dipole_e_Å": 0.05, "other_bonds_since_the_reactants": "Si12–H147 formed, and Si11–Si12 parted"}, {"state": "the path's end", "is": "a minimum", "energy_eV": 2.85, "lengths_Å": {"H147–Si11": 1.69, "C145–H147": 3.34, "Si11–C144": 3.61, "Si11–C145": 4.34}, "bonded_neighbours_Å": {"Si11": "H147 1.69, C27 1.93, C23 1.94", "C144": "H150 1.08, H149 1.08, C145 1.33", "C145": "H146 1.08, H148 1.08, C144 1.33", "H147": "Si12 1.61, Si11 1.69"}, "loewdin_charges_e": {"Si11": 0.44, "C144": -0.28, "C145": -0.3, "H147": -0.09, "mean of all atoms": 0.04}, "gap_eV": {"r²SCAN+rVV10": 1.92, "HSE06-D3(BJ)": 2.43}, "dipole_e_Å": 0.09, "other_bonds_since_the_reactants": "Si12–H147 formed, and Si11–Si12 parted"}, {"state": "the surface after the step", "is": "a minimum", "lengths_Å": {"H147–Si11": 1.7}, "stiff_vibrations_per_cm": [1617, 2238], "bonded_neighbours_Å": {"Si11": "H147 1.70, C23 1.94, C27 1.94", "H147": "Si12 1.62, Si11 1.70"}, "loewdin_charges_e": {"Si11": 0.43, "H147": -0.09, "mean of all atoms": 0.04}, "gap_eV": {"r²SCAN+rVV10": 1.95, "HSE06-D3(BJ)": 2.46}, "band_edges_from_the_vacuum_eV": {"r²SCAN+rVV10": {"highest_filled": -5.03, "lowest_empty": -3.08}, "HSE06-D3(BJ)": {"highest_filled": -5.32, "lowest_empty": -2.86}}, "dipole_e_Å": 0.07, "other_bonds_since_the_reactants": "Si12–H147 formed, and Si11–Si12 parted"}, {"state": "the leaving gas", "is": "a molecule of C₂H₄", "stiff_vibrations_per_cm": [1382, 1472, 1684, 3119, 3137, 3196, 3225], "bonded_neighbours_Å": {"C144": "H150 1.08, H149 1.08, C145 1.32", "C145": "H148 1.08, H146 1.08, C144 1.32"}, "loewdin_charges_e": {"C144": -0.29, "C145": -0.29, "mean of all atoms": 0.04}, "homo_lumo_gap_eV": {"r²SCAN+rVV10": 6.24, "HSE06-D3(BJ)": 7.1}}]}, "structures": {"about": "Positions in Å of the reacting groups and the atoms that hold them, with the vacuum along +z. The slab is periodic in its plane, so two bonded atoms may be printed a cell apart. The minima and saddles are r²SCAN+rVV10's.", "the path's start": "Si11 6.52 6.16 13.84; Si12 8.90 6.16 13.77; C23 6.17 4.62 12.78; C27 6.17 7.69 12.78; C144 5.85 6.16 15.61; C145 6.95 6.18 16.69; H146 6.51 6.17 17.69; H147 7.61 5.31 16.61; H148 7.57 7.07 16.60; H149 5.20 7.02 15.74; H150 5.22 5.28 15.75", "saddle 1": "Si11 6.31 6.14 13.84; Si12 9.09 6.15 13.75; C23 6.18 4.62 12.79; C27 6.16 7.69 12.78; C144 5.84 5.81 15.63; C145 7.03 4.91 15.95; H146 6.78 4.03 16.54; H147 7.77 5.77 14.52; H148 7.85 5.45 16.42; H149 5.65 6.69 16.25; H150 4.93 5.21 15.61", "saddle 2": "Si11 6.13 6.15 13.91; Si12 9.09 6.17 13.78; C23 6.18 4.62 12.81; C27 6.16 7.69 12.75; C144 6.08 5.57 15.99; C145 7.22 4.77 16.18; H146 7.13 3.71 16.35; H147 7.67 6.45 14.40; H148 8.16 5.23 16.47; H149 6.04 6.56 16.44; H150 5.11 5.07 16.05", "the path's end": "Si11 6.04 6.16 13.94; Si12 9.08 6.16 13.77; C23 6.18 4.63 12.77; C27 6.18 7.69 12.76; C144 7.16 5.28 17.26; C145 8.16 4.41 17.30; H146 7.98 3.34 17.28; H147 7.64 6.17 14.50; H148 9.19 4.73 17.34; H149 7.33 6.35 17.28; H150 6.12 4.96 17.22"}, "notes_on_the_results": {"doubts": ["By intermediate 1, Si11–Si12 parted too. The equation doesn't show that, and the energies include it.", "Another proposed path, which might be lower, came to nothing in DFT. It reacted in another way first."]}, "run_times": ["relaxations with the learned potential PET-MAD and D3(BJ) (150 atoms): 36 s on 8 vCPUs (AMD EPYC).", "search for the step's paths with the learned potential PET-MAD and D3(BJ) (150 atoms): 1,544 s on 16 vCPUs (Intel Xeon).", "r²SCAN+rVV10 relaxation in our DFT code, with the learned potential PET-MAD choosing the steps, 3 runs (144 to 150 atoms): 39 to 101 s each on 16 vCPUs (AMD EPYC, Intel Xeon).", "r²SCAN+rVV10 single point in our DFT code, with a search for lower electronic states, 8 runs (144 to 150 atoms): 72 to 484 s each on 16 vCPUs (AMD EPYC, Intel Xeon).", "r²SCAN+rVV10 search for saddles and their ends in our DFT code, with the learned potential PET-MAD choosing the steps (150 atoms): 7,857 s on 16 vCPUs (AMD EPYC).", "search for the lowest product with the learned potential PET-MAD and D3(BJ) (150 atoms): 175 s on 16 vCPUs (Intel Xeon).", "r²SCAN+rVV10 relaxation of a molecule in our DFT code, with the learned potential PET-MAD choosing the steps (6 atoms): 31 s on 8 vCPUs (Intel Xeon).", "r²SCAN+rVV10 single point of a molecule in our DFT code, with a search for lower electronic states (6 atoms): 41 s on 8 vCPUs (Intel Xeon).", "rev-vdW-DF2 single point in our DFT code, with a search for lower electronic states, 2 runs (144 to 150 atoms): 117 to 251 s each on 16 vCPUs (Intel Xeon).", "RPBE single point in our DFT code, with a search for lower electronic states, 2 runs (144 to 150 atoms): 70 to 97 s each on 16 vCPUs (AMD EPYC, Intel Xeon).", "HSE06-D3(BJ) single point in our DFT code, with a search for lower electronic states, 2 runs (144 to 150 atoms): 21 to 30 s each on one H100.", "ωB97M-V single point in our DFT code, with a search for lower electronic states (144 atoms): 84 s on one H100.", "rev-vdW-DF2 single point of a molecule in our DFT code, with a search for lower electronic states (6 atoms): 20 s on 8 vCPUs (Intel Xeon).", "RPBE single point of a molecule in our DFT code, with a search for lower electronic states (6 atoms): 9 s on 8 vCPUs (Intel Xeon).", "HSE06-D3(BJ) single point of a molecule in our DFT code, with a search for lower electronic states (6 atoms): 22 s on 8 vCPUs (Intel Xeon).", "rev-vdW-DF2 single points on 4 structures in our DFT code, with a search for lower electronic states (150 atoms): 391 s on 16 vCPUs (AMD EPYC).", "RPBE single points on 4 structures in our DFT code, with a search for lower electronic states (150 atoms): 956 s on 16 vCPUs (Intel Xeon).", "HSE06-D3(BJ) single points on 4 structures in our DFT code, with a search for lower electronic states (150 atoms): 94 s on one H100.", "r²SCAN+rVV10 force constants by finite differences in our DFT code, 5 runs (144 to 150 atoms): 669 to 2,300 s each on 16 vCPUs (AMD EPYC, Intel Xeon).", "r²SCAN+rVV10 force constants by finite differences in our DFT code (6 atoms): 135 s on 8 vCPUs (Intel Xeon)."]}